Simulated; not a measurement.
{"formula": "CaSc2TiO6", "space_group": "R3", "property": "point defect", "of": {"defect": "Ti vacancy"}, "method": {"name": "HSE06 supercell at one k-point, with the atoms held where r²SCAN left them after a search in PBEsol, and corrected for its size", "program": "VASP 6.6.1, with our DFT code for the band gap and the permittivities, and pydefect 0.10.1 for the correction", "known_error": "This sort of defect wasn't checked systematically, but donors' levels deeper than 0.1 eV were 0.3 eV from measured ones on average, and anion vacancies' 0.5 eV; it binds localised holes less deeply than our study in r²SCAN, by up to 2 eV in the widest gaps."}, "notes": ["Charges from +4 to −4 were calculated, in a supercell of 60 atoms whose images lie 9.5 Å apart. There, at one mean-value k-point, away from Γ, VASP relaxed 70 defect structures with PBEsol, and then, with r²SCAN, the best at each charge that the defect held. A relaxation stops, often at its first step in the second functional, once it is predicted to gain under 4 meV more in the first or 8 meV in the second, and that gain is counted. One that runs out of steps may have up to 50 meV left. The size correction (after Kumagai and Oba) uses a static permittivity of 21 to 22 by axis.", "At a charge of −2 or above, the vacancy's holes can bond the anions around it in many ways. So further starting structures brought those anions together, or moved one towards the empty site. The most promising new structures, if any, were also relaxed in r²SCAN, and count where it finds them clearly lower. A still lower one isn't ruled out.", "Only the nearest neighbours are listed, so longer bonds may be left out.", "The remaining notes are on the crystal's structure and ground state.", "In a wide-gap oxide of Ti, V, Nb, Ta, Mo or W, the gap in r²SCAN is typically 0 to 15% below the measured edge of absorption, by our tests."], "caution": "Some of these results are doubtful; see the notes after them.", "values": {"host_band_gap_eV": 5.21, "stable_charges": null, "transition_levels": [{"charges": "+4/+3", "above_valence_band_eV": 0.64, "below_conduction_band_eV": 4.56}, {"charges": "+3/+1", "above_valence_band_eV": null, "below_conduction_band_eV": null}, {"charges": "+1/0", "above_valence_band_eV": 1.3, "below_conduction_band_eV": 3.9}, {"charges": "0/-2", "above_valence_band_eV": 1.81, "below_conduction_band_eV": 3.4}, {"charges": "-2/-3", "above_valence_band_eV": null, "below_conduction_band_eV": null}, {"charges": "-3/-4", "above_valence_band_eV": null, "below_conduction_band_eV": null}]}, "structure": {"cell": {"a": 5.356, "c": 14.302}, "sites": [["Ca", "3a", 0, 0, 0], ["Sc", "3a", 0, 0, 0.2195], ["Sc", "3a", 0, 0, 0.7236], ["Ti", "3a", 0, 0, 0.5177], ["O", "9b", 0.0182, 0.3345, 0.1246], ["O", "9b", 0.0786, 0.7088, 0.2828]], "relaxed_in": "r²SCAN", "starting_structure": "a calculated one from the Alexandria database"}, "ground_state": {"method": "r²SCAN", "program": "our DFT code", "energy_above_hull_meV_per_atom": 74, "magnetic_order": "none"}, "notes_on_the_results": {"notes": ["VASP then ran HSE06 on nine of the defect's structures and on the perfect cell, with the atoms held. Those are the states that were stable in r²SCAN or might become so, and the hybrid hasn't tested any other charge. The valence-band top is the perfect cell's highest level, moved by r²SCAN's step from its k-point to the true top, and the gap of 5.2 eV is HSE06's by our DFT code.", "A hybrid can put a charge's structures and spins in another order than r²SCAN does, and tends to favour bonds between anions. So any other one that r²SCAN had relaxed was to be repeated too, if by r²SCAN's differences of energy it would come within 0.2 eV of being stable in HSE06, within 0.5 eV at a charge that HSE06 hadn't yet run, or within 0.8 eV where it has more such bonds than r²SCAN's choice. That added one run, at a charge of −2. For the charge of −2, a state with one more such bond and no unpaired electron lies 0.18 eV below the first one that HSE06 ran, and takes its place. r²SCAN had put it 0.14 eV above its own choice. Two further states at a charge of +2 were left out, since r²SCAN holds their carriers only loosely. One of them may be stable all the same.", "The level (+4/+3) lies 0.64 eV above the valence-band top and 4.56 eV below the conduction-band bottom. (+3/+1) isn't settled: at a charge of +2, a further electron may well be held like the one before it, but this method can't show by how much. Whatever that state's energy, the charges +3 and +1 cross 1.22 eV above the valence-band top and 3.99 eV below the conduction-band bottom. The charge of +1 may not be stable at all, since the state at a charge of +2 may lie lower. (+1/0) lies 1.30 eV above the valence-band top and 3.90 eV below the conduction-band bottom. (0/−2) lies 1.81 eV above the valence-band top and 3.40 eV below the conduction-band bottom. It takes more than one electron at once, but a charge between may be stable, so a negative U isn't shown.", "At a charge of −4, its 6 nearest O (at first 1.93 to 2.05 Å away) move about 0.35 Å outwards. At a charge of −3, with one unpaired electron and 76% of the atoms' spin on one O, its 6 nearest O (at first 1.93 to 2.05 Å away) move about 0.35 Å outwards. At a charge of −2, its 6 nearest O (at first 1.93 to 2.05 Å away) move by up to 0.5 Å outwards and 0.2 Å inwards, and two O have formed a bond of 1.50 Å. At a charge of 0, one O atom nearby moves 1.7 Å towards the site, and then has 2 O at 1.47 to 1.52 Å. At a charge of +1, with one unpaired electron and 78% of the atoms' spin on one O, one O atom nearby moves 2.0 Å, into the empty site, and then has 2 O at 1.43 to 1.50 Å. At a charge of +3, with one unpaired electron and 91% of the atoms' spin on two O, one O atom nearby moves 1.5 Å, and then has 2 O at 1.45 Å, while one other O atom moves 1.0 Å, and 5 atoms have between them formed 3 O–O bonds of 1.35 to 1.45 Å. At a charge of +4, one O atom nearby moves 1.7 Å, and then has 2 O at 1.45 Å, while 2 other O atoms move 0.9 to 1.3 Å, and 6 atoms have between them formed 4 O–O bonds of 1.45 to 1.47 Å.", "At a charge of 0, HSE06 leaves a force of 1.3 eV/Å, net of any in the perfect cell, on an atom, so that state might gain up to some tenths of an eV by relaxing.", "The study in r²SCAN has these doubts, which the hybrid hasn't tested. With the Fermi level at the conduction-band bottom, Sc on Ti's site and a distant vacancy of Sc together cost 2.5 eV less, so there this vacancy may turn into such a pair.", "The charge −3 is stable by only 0.05 eV, which is within this method's error, so it may not be stable at all. In the study in r²SCAN, the last hole at a charge of +4 is bound hardly more deeply, if at all, than one that traps itself in the perfect crystal, which gains 0.67 eV with its self-interaction avoided. So it may belong or pass to the host, and that charge may not be stable. In such a compound of Ti, HSE06's gap may be too wide as well as too narrow, and the levels' depths err with it.", "Separate calculations, on this crystal or similar ones, suggest that, at a charge of +3, +2, +1, 0, −1, −2, −3 or −4, the vacancy may have a lower structure than this search found. So the values that this is estimated to change most aren't given, and others may be off by some tenths of an eV. The other values and notes are for the structures that were found, which may persist behind a barrier that wasn't calculated."]}, "run_times": {"this_property": ["Our DFT code, r²SCAN single point (10 atoms, 98 k-points): 8 s on 4 vCPUs (Intel Xeon).", "Our DFT code, HSE06 single point with band energies (10 atoms, 50 k-points, bands at 3 k-points): 33 s on 16 vCPUs (AMD EPYC).", "Our DFT code, r²SCAN single point with band energies (10 atoms, 196 k-points, bands at 4 k-points): 16 s on 4 vCPUs (AMD EPYC).", "Our DFT code, r²SCAN DFPT Γ-point phonons, permittivity and Born charges with their ground state (10 atoms, 98 k-points, further k-points of its own for the field's response): 20 s on 16 vCPUs (AMD EPYC).", "pydefect, finite-size charge corrections, 85 runs: 1 to 4 s each on 4 vCPUs, summing to 3.2 min.", "Its runs, timed or not, include those on the perfect crystal, and the semilocal search for the defect's structures."]}}